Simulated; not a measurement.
{"formula": "NaFe3Cl12", "space_group": "R3c", "property": "relaxed structure and formation energy", "method": {"name": "r²SCAN+U+rVV10 (U = 2.5 eV on Fe)", "program": "dft", "known_error": "On oxides and halides with a U in our tests, it missed measured formation enthalpies by 0.03 eV per atom and volumes by 2% on average. Its competing phases and elements may have used any of our builds. Put on one zero, their energies agreed within 0.13 meV per atom in nine of ten, but about one magnetic run in fifty ended in another state."}, "notes": ["DFT took every step of the relaxation. No distortion of lower symmetry was looked for, except any that an order of spins or orbitals brings, so the crystal may be unstable against one.", "The hull is built from a list of measured and predicted phases of these elements, in the same method. Most of those were relaxed by a learned potential and then loosely by DFT, which in a few left the potential's cell as it was.", "The energies of the metals with a U, and of O₂, F₂ and Cl₂, each have a shift that is fitted to measured formation enthalpies.", "The states at the Fermi level are averaged over about 0.1 eV.", "A label such as Cl1 counts that element's sites, in the structure's order.", "The formation energy is relative to bcc Na, Fe's fitted energy and Cl₂'s fitted energy.", "Our list of phases has no other structure of this formula, so none was compared.", "r²SCAN+U+rVV10 can choose the wrong magnetic order, or give one to a crystal that really has none."], "caution": "Some of these results are doubtful; see the notes after them.", "values": {"formation_energy_eV_per_atom": -0.887, "energy_above_hull_meV_per_atom": 164, "band_gap_eV": 0.0, "states_at_fermi_level_per_eV_per_atom": 0.48, "unenhanced_sommerfeld_coefficient_mJ_per_K2_per_mol_of_atoms": 1.14, "density_g_per_cm3": 2.22, "volume_Å3_per_atom": 28.76, "magnetic_order": "ferromagnetic", "kind_of_order_is_decided_in_this_method": true, "net_moment_μB_per_formula_unit": 13.0, "dimensions_of_bonding": 3, "is_polar": true, "nearest_neighbours_Å": {"Fe–Cl": 2.16, "Na–Cl": 2.75}, "neighbours": {"Na": "9 Cl (3 at 2.75, 3 at 2.85 and 3 at 3.58 Å)", "Fe": "4 Cl (2 at 2.16, 1 at 2.19 and 1 at 2.22 Å) [FeCl₄ tetrahedron, angles 103 to 118°]", "Cl1": "1 Fe at 2.19 Å and 1 Na at 2.75 Å", "Cl2": "1 Fe at 2.16 Å and 1 Na at 3.58 Å", "Cl3": "1 Fe at 2.16 Å", "Cl4": "1 Fe at 2.22 Å and 1 Na at 2.85 Å"}, "shortest_distances_of_other_pairs_Å": {"Na–Fe": 3.87}, "lowest_mixture_of_other_formulas": [{"formula": "FeCl3", "space_group": "R-3", "share_of_atoms": 0.75, "formation_energy_eV_per_atom": -1.054, "structure_is_from": "the Materials Project"}, {"formula": "NaCl", "space_group": "Fm-3m", "share_of_atoms": 0.125, "formation_energy_eV_per_atom": -2.091, "structure_is_from": "the Materials Project"}, {"formula": "Cl2", "share_of_atoms": 0.125}], "energy_above_that_mixture_meV_per_atom": 164}, "structure": {"cell": {"a": 10.077, "c": 31.392}, "sites": [["Na", "6a", 0, 0, 0], ["Fe", "18b", 0.0147, 0.306, 0.1101], ["Cl", "18b", 0.084, 0.5197, 0.7199], ["Cl", "18b", 0.0758, 0.5125, 0.8338], ["Cl", "18b", 0.0894, 0.5638, 0.4518], ["Cl", "18b", 0.1002, 0.5546, 0.1029]], "relaxed_in": "r²SCAN+U+rVV10 (U = 2.5 eV on Fe)", "before_relaxation": {"source": "a calculated one from the Alexandria database", "space_group": "R3c", "cell": {"a": 10.86, "c": 34.302}, "sites": [["Na", "6a", 0, 0, 0], ["Fe", "18b", 0.0195, 0.309, 0.1006], ["Cl", "18b", 0.0824, 0.5155, 0.7166], ["Cl", "18b", 0.0858, 0.5187, 0.8159], ["Cl", "18b", 0.0915, 0.5353, 0.4233], ["Cl", "18b", 0.0988, 0.5346, 0.1104]]}}, "notes_on_the_results": {"notes": ["The crystal's relaxation moved far from the starting structure.", "Through its 9 Cl, Na shares edges with 3 Fe, and corners with 3 Fe. Through its 4 Cl, Fe shares an edge with 1 Na, and a corner with 1 Na.", "Occupations of the d shells' natural orbitals, out of 1 for each spin, with U = 2.5 eV on Fe: Fe, majority 1.00 × 2, 0.99 × 2, 0.96 and minority 0.28, 0.26, 0.25, 0.14, 0.13.", "The electrons with a U may settle in several states, and this is the lowest that a search found in this cell.", "Its Fermi level lies about 0.3 eV below a gap of about 2.2 eV, with 4 holes between them for every 32 atoms.", "The crystal comes out as a metal with its U, which suits insulators: a U favours moments, and an order of charges or orbitals that would open a gap can be missed."]}, "run_times": {"relaxation_and_ground_state": ["The learned potential PET-OMat, first guess at the structure, which DFT may not use (32 atoms): 12 s on 4 vCPUs (AMD EPYC).", "r²SCAN+U+rVV10 single point, 46 runs: from 10 s (32 atoms, 3×3×3 k-mesh, light settings) to 2.2 min (64 atoms, 32 k-points, spin-polarised, light settings) on 16 vCPUs, summing to 25 min.", "r²SCAN+U+rVV10 single point, 2 runs (32 atoms, 2×2×2 k-mesh, spin-polarised, light settings): 20 s each on 4 vCPUs (AMD EPYC).", "r²SCAN+U+rVV10 search for the lowest filling of the orbitals, 4 runs (32 atoms, 4 k-points, spin-polarised, light settings): 48 s to 3.2 min each on 4 vCPUs (AMD EPYC), summing to 5.9 min.", "r²SCAN+U+rVV10 relaxation, 5 runs (32 atoms, spin-polarised): from 24 s (25 k-points, 2 steps) to 2.5 min (50 k-points, 10 steps) on 16 vCPUs, summing to 5.3 min.", "r²SCAN+U+rVV10 single point with band energies, 2 runs (32 atoms, 100 k-points, spin-polarised): 2.0 min (bands at 14 k-points) and 2.9 min (bands at 48 k-points) on 16 vCPUs (Intel Xeon).", "Together these used 10 vCPU-hours."]}}